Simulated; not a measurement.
{"formula": "CdZn4Se4S", "space_group": "Imm2", "property": "point defect", "of": {"defect": "Cd vacancy"}, "method": {"name": "r²SCAN supercell at one k-point, searched from several starting structures in PBEsol, corrected for its size, and set against HSE06's band edges", "program": "VASP 6.6.1, with our DFT code for the band edges and the permittivity, and pydefect 0.10.1 for the correction", "known_error": "This sort of defect wasn't checked systematically, but donors' levels deeper than 0.1 eV were 0.4 eV from measured ones on average, and anion vacancies' 0.6 eV, and localised holes were up to 0.8 eV too deep; formation energies were 0.5 eV off for Schottky and Frenkel pairs, nearly all in halides, and a like calculation of neutral oxygen vacancies was 0.8 eV off."}, "notes": ["At a charge of 0 or above, the vacancy's holes can bond the anions around it in many ways. So further starting structures brought those anions together, or moved one towards the empty site. The most promising new structures, if any, were also relaxed in r²SCAN, and count where it finds them clearly lower. A still lower one isn't ruled out.", "The remaining notes are on the crystal's structure and ground state.", "The gap in r²SCAN is typically 20 to 30% too narrow, by our tests."], "caution": "Some of these results are doubtful; see the notes after them.", "structure": {"cell": {"a": 4.03, "b": 20.11, "c": 5.722}, "sites": [["Cd", "2a", 0, 0, 0], ["Zn", "4d", 0, 0.203, 0.0213], ["Zn", "4d", 0, 0.4007, 0.0198], ["Se", "4d", 0, 0.105, 0.2758], ["Se", "4d", 0, 0.3016, 0.2743], ["S", "2b", 0, 0.5, 0.2309]], "relaxed_in": "r²SCAN", "starting_structure": "a calculated one from the Materials Project"}, "values": {"host_band_gap_eV": 2.3, "stable_charges": [2, -1, -2], "further_charges_may_be_stable": true, "transition_levels": [{"charges": "+2/-1", "above_valence_band_eV": null, "below_conduction_band_eV": null}, {"charges": "-1/-2", "above_valence_band_eV": 1.02, "below_conduction_band_eV": 1.28, "kind": "hole localised at the defect"}], "formation_energy_with_fermi_level_at_valence_band_top_eV": {"+2": 1.58, "0": 2.29, "-1": 2.59, "-2": 3.61}, "formation_energy_with_fermi_level_in_mid_gap_eV": 1.31, "growth_for_these_energies": {"favours_the_defect": "most", "chemical_potentials_from_elements_at_0_K_eV": {"Cd": -1.53}, "in_equilibrium_with": ["the phases into which the crystal would decompose, in its place", "elemental Se", "solid CdSe from the Materials Project"]}, "opposite_growth": {"chemical_potentials_from_elements_at_0_K_eV": {"Cd": 0.0}, "in_equilibrium_with": ["the phases into which the crystal would decompose, in its place", "elemental Cd"], "adds_to_formation_energy_eV": 1.53}, "unpaired_electrons": {"+2": 0, "-1": 1, "-2": 0}, "capture_of_a_carrier": {"charge_before": -1, "captures": "electron", "zero_phonon_line_eV": 1.28, "relaxation_energy_eV": 0.44, "mean_phonon_energy_meV": 18, "huang_rhys_factor": 24.4, "classical_barrier_to_nonradiative_capture_eV": 0.41, "emission_peak_if_radiative_eV": 0.84, "emission_width_at_300_K_eV": 0.36}}, "ground_state": {"method": "r²SCAN", "program": "our DFT code", "energy_above_hull_meV_per_atom": 13, "magnetic_order": "none"}, "notes_on_the_results": {"notes": ["Charges from +4 to −2 were calculated, in a supercell of 50 atoms whose images lie 9.9 Å apart. There, at one mean-value k-point, away from Γ, VASP relaxed 33 defect structures with PBEsol, and then, with r²SCAN, the best at each charge that the defect held. A relaxation stops, often at its first step in the second functional, once it is predicted to gain under 4 meV more in the first or 8 meV in the second, and that gain is counted. One that runs out of steps may have up to 50 meV left. The size correction (after Kumagai and Oba) uses a static permittivity of 9.5.", "Aligned by the mean electrostatic potential, HSE06's valence-band top lies 0.34 eV below r²SCAN's, and its conduction-band bottom 0.21 eV above r²SCAN's, whose gap is 1.75 eV with the supercell's settings. Unless it is said below, a deep level stays put while those edges move, so its depth changes by that edge's shift.", "The level (+2/−1) isn't settled, since if the localised hole comes out too deep, it comes out too near the valence band. The crossing (+2/−2) doesn't depend on that, and lies 0.51 eV above the valence-band top. At the level (−1/−2) the hole is localised on a single Se (one with 3 Zn neighbours). Its energy is taken from the orbital that it empties, in the distorted cell with that orbital filled, since r²SCAN would spread it out, and moves with the valence-band top from r²SCAN to HSE06.", "At a charge of −2, its 2 nearest S (at first 2.54 Å away) move about 0.2 Å inwards, and its 2 nearest Se (at first 2.64 Å away) move about 0.25 Å inwards. At a charge of +2, one Se atom nearby moves 3.2 Å, into the empty site, and then has 2 S at 2.42 Å and 1 Se at 2.65 Å. At a charge of −1 the defect has the localised hole. 62% of its orbital is on one Se. The Se's 3 bonds to Zn, of 2.40 Å, lengthen by 0.08 Å. The Se moves 0.35 Å relative to those neighbours.", "At a charge of 0 it or the atoms near it can rearrange, but the best such structure that was found misses being stable by 0.04 eV where it comes nearest: its 2 nearest S (at first 2.54 Å away) move about 0.2 Å inwards, and its 2 nearest Se (at first 2.64 Å away) move about 0.6 Å inwards, and two Se have formed a bond of 2.43 Å.", "These energies put the crystal 13 meV per atom above its competing phases of other formulas, which is within the functional's error, so it is taken as level with them, which narrows the chemical potentials' range or fixes them.", "At a charge of −1 the defect can capture an electron from the conduction-band bottom, which frees 1.28 eV. The atoms then move, by 4.7 amu^½ Å in mass-weighted distance, and give 0.44 eV to phonons, so the emission peaks at 0.84 eV. Of that relaxation, 0.10 eV is the correction for the cell's size, mostly for the ions' polarisation beyond it. The motion and its forces are only those within the cell. By the forces that set off that motion, the phonons' mean energy is 18 meV, and so the Huang–Rhys factor is 24. That makes the band 0.21 eV wide at half its height in the cold, and 0.36 eV at 300 K. The two states' parabolas cross 0.41 eV up, which is the classical barrier to capture without light. Any error in HSE06's gap passes into these energies. Stiff modes rule the phonons' mean energy, so the Huang–Rhys factor is a lower bound. In our tests in GaN, this method's emission peaks were 0.15 to 0.9 eV too low.", "These numbers aren't settled, and are only for information. Counted from the valence-band top, the runs put the level (+2/−1) at 0.34 eV.", "With the Fermi level less than 0.49 eV below the conduction-band bottom its energy is below zero, so it would form until it had pushed the Fermi level back.", "At a charge of +2 it has in effect become Se on Cd's site beside a vacancy of Se. No barrier to that change was calculated, so a plain vacancy may persist, with other levels. Only the nearest neighbours are listed, so longer bonds may be left out."]}, "run_times": {"this_property": ["Our DFT code, r²SCAN single point (10 atoms, 40 k-points): 6 s on 4 vCPUs (AMD EPYC 9R45).", "Our DFT code, HSE06 single point (10 atoms, 48 k-points): 54 s on 16 vCPUs (Intel Xeon).", "Our DFT code, r²SCAN single point with band energies (10 atoms, 100 k-points, bands at 4 k-points): 33 s on 4 vCPUs (Intel Xeon Platinum 8259CL).", "Our DFT code, r²SCAN DFPT Γ-point phonons, permittivity and Born charges with their ground state (10 atoms, 60 k-points, 405-point k-mesh for the density and further k-points of its own for the field's response): 6.5 min on 4 vCPUs (Intel Xeon 6975P-C).", "pydefect, finite-size charge corrections, 37 runs: 2 to 4 s each on 4 vCPUs (AMD EPYC), summing to 90 s.", "Its runs, timed or not, include those on the perfect crystal, and any on an element, but not those behind its hull of competing phases."]}}